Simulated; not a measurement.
{"formula": "CdGeAs2", "space_group": "I-42d", "property": "sound speeds, the Debye temperature, and rough estimates of the thermal conductivity", "method": {"name": "Christoffel's equation for sound, starting from the crystal as relaxed in revPBE", "program": "dft", "run_in": "revPBE", "by_quantity": ["Debye temperature, longitudinal speed of sound, transverse speed of sound: revPBE, from the elastic constants"], "in_general": "The elastic constants, from strained cells in the ground state's own method, give the speeds and the Debye temperature. Cahill's model gives the conductivity of a glass, and Slack's formula a rough one for the crystal, with no scattering calculated and the anharmonicity guessed from Poisson's ratio. In our test on 51 measured crystals, with r²SCAN's elastic constants, Slack's was typically off by a factor of 2.6, either way. The ground state's own program gives the stresses. Our own scripts fit the elastic constants to them, and apply the published formulas."}, "values": {"longitudinal_sound_speed_of_a_polycrystal_in_km/s": 4.02, "shear_sound_speed_of_a_polycrystal_in_km/s": 2.26, "Debye_mean_of_the_sound_speeds_in_km/s": 2.49, "highest_sound_speed_in_any_direction_in_km/s": 4.28, "lowest_sound_speed_in_any_direction_in_km/s": 1.79, "acoustic_impedance_of_a_polycrystal_in_MRayl": 20.8, "Debye_temperature_from_the_elastic_constants_in_K": 247, "least_lattice_thermal_conductivity_at_300_K_by_Cahill's_model_in_W/(m_K)": 0.5, "lattice_thermal_conductivity_at_300_K_by_Slack's_formula_in_W/(m_K)": 3.9}, "structure": {"cell": {"a": 6.103, "c": 11.56}, "sites": [["Cd", "4a", 0, 0, 0], ["Ge", "4b", 0, 0, 0.5], ["As", "8d", 0.2777, 0.25, 0.125]], "relaxed_in": "revPBE", "starting_structure": "a calculated one from the Materials Project"}, "notes_on_the_results": {"notes": ["Sound, from the elastic constants by the DFT code's revPBE: in a polycrystal 4.02 km/s lengthwise and 2.26 in shear, from a bulk modulus of 48.5 GPa, a shear modulus of 26.3 GPa and a density of 5.17 g/cm³. Its acoustic impedance is 20.8 MRayl.", "The three waves' speeds in km/s are 3.80, 2.61 and 2.53 along a; 3.59, 2.61 and 2.61 along c. Over all directions they range from 1.79 to 4.28.", "Debye temperature: 247 K, from a mean speed of 2.49 km/s, which is over the single crystal's directions and weights the slowest waves most.", "Cahill's model gives 0.50 W/(m K) at 300 K for the conductivity that its lattice would have as a glass, which is roughly the least that it could have.", "Slack's formula gives 3.9 W/(m K) at 300 K, for 8 atoms in the primitive cell and a Grüneisen parameter of 1.60, which is only guessed from Poisson's ratio, 0.27. No scattering of phonons was calculated."]}, "run_times": {"this_calculation": ["revPBE relaxation in a fixed cell for the elastic constants, 4 runs (8 atoms, 11×11×11 k-mesh): from 45 s (5 steps) to 72 s (4 steps) on 16 vCPUs (AMD EPYC), summing to 3.9 min."]}}